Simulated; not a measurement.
{"series": "Ru(CH2CHCHCH2)(PhEt)* → Ru(cyclo[C(CH2CH2)CHCHCHCHCH])(CH2CHCHCH2)* + H* (PhEt is ethylbenzene, C8H10) on Ru(10-15)", "what_changes": "the layer that covers the face", "about": "These values are gathered from the members' own records, and the series may have further members that aren't given here. A pair of members is compared in the methods that have both. The methods disagree on it if two put it in opposite orders, each by more than any stated margin, and it's otherwise too close to tell if one is within that margin. Signs are counted likewise. A percentage is null where the mean size is within the margin. Agreement between methods doesn't show that they're right.", "quantities": [{"quantity": "the top above the free molecule, in eV", "methods_and_checks": ["Plane-wave PAW DFT. rev-vdW-DF2 made the structures and vibrations, from starts that learned potentials proposed, and r²SCAN+rVV10, optB88-vdW and RPBE are single points on those structures. optB88-vdW is close kin to rev-vdW-DF2, so their agreement shows little. RPBE has no dispersion, so it binds large fragments too weakly, to the slab and to each other. A star marks what is adsorbed. Energies are electronic, with no zero-point energy unless they say so. PET-MAD ran with D3 dispersion. A covered cell keeps its whole layer, and no barrier to getting through that is counted. Against 15 barriers of small molecules on Ru, Rh, Ir and NiAl, derived from measurements (three are those of functionals that match molecular beams, one of them RPBE), the mean absolute error was 0.41 eV (46% of the mean size) in rev-vdW-DF2, 0.50 (55%) in r²SCAN+rVV10, 0.35 (39%) in optB88-vdW and 0.16 (18%) in RPBE. On average rev-vdW-DF2 put the 7 from the gas 0.56 eV (77%) too low, the 5 splittings on the surface 0.29 eV (31%) too low and the 3 recombinations 0.28 eV (22%) too high. In rev-vdW-DF2, 29 differences between them of over 0.2 eV (0.87 on average) were 58% off, and 86% had the right sign. So rev-vdW-DF2 missed our pass mark (0.2 eV and 25%, with differences under 50% off and 85% right in sign). RPBE met it. Trends between faces are barely tested. No measured case had a halogen, a precursor or a large ligand, or was on Mo or a silicide. That check is of clean faces. Among spectators only two values were checked, water's binding among O on Ru and CO's barrier to burning among O on Rh (with 0.44 of a layer, against the measured 0.5), and the mean absolute error was 0.18 eV (20% of the mean size) in rev-vdW-DF2, 0.33 (37%) in r²SCAN+rVV10, 0.18 (21%) in optB88-vdW and 0.27 (30%) in RPBE. These are too few for a pass."], "members": [{"member": "none", "rev-vdW-DF2": -4.57, "r²SCAN+rVV10": -5.1, "optB88-vdW": -4.42, "RPBE": -1.56}, {"member": "PhEt*, 2 in the cell, or 1.2 a nm² (PhEt is ethylbenzene, C8H10)", "note": "Its own record lists doubts.", "rev-vdW-DF2": -4.01, "r²SCAN+rVV10": -4.56, "optB88-vdW": -3.78, "RPBE": 0.0}, {"member": "CO*, 10 in the cell, or 5.9 a nm²", "note": "Its own record lists doubts.", "rev-vdW-DF2": -2.9, "r²SCAN+rVV10": -3.47, "optB88-vdW": -2.72, "RPBE": 1.7}, {"member": "NH*, 10 in the cell, or 5.9 a nm²", "note": "Its own record lists doubts. ", "rev-vdW-DF2": -1.89, "r²SCAN+rVV10": -2.33, "optB88-vdW": -1.83, "RPBE": 1.8}, {"member": "O*, 10 in the cell, or 5.9 a nm²", "note": "Its own record lists doubts. ", "rev-vdW-DF2": -2.32, "r²SCAN+rVV10": -2.72, "optB88-vdW": -2.34, "RPBE": 1.04}, {"member": "H*, 20 in the cell, or 11.8 a nm²", "note": "Its own record lists doubts.", "rev-vdW-DF2": -1.9, "r²SCAN+rVV10": -2.39, "optB88-vdW": -1.59, "RPBE": 1.55}], "agreement": {"margin": 0.05, "all methods but RPBE": {"on_each_member's_sign": {"agree": 6, "disagree": 0}, "on_each_pair's_order": {"agree": 14, "disagree": 1}}, "all methods": {"on_each_member's_sign": {"agree": 1, "disagree": 4, "too_close_to_tell": 1}, "on_each_pair's_order": {"agree": 12, "disagree": 3}}, "r²SCAN+rVV10 against rev-vdW-DF2": {"on_each_member's_sign": {"agree": 6, "disagree": 0}, "on_each_pair's_order": {"agree": 14, "disagree": 0, "too_close_to_tell": 1}, "mean_difference": -0.497, "mean_absolute_difference_as_percent_of_the_mean_size": 16.9, "mean_absolute_difference_in_changes_between_members_as_percent_of_their_mean_size": 6.0}, "optB88-vdW against rev-vdW-DF2": {"on_each_member's_sign": {"agree": 6, "disagree": 0}, "on_each_pair's_order": {"agree": 14, "disagree": 0, "too_close_to_tell": 1}, "mean_difference": 0.152, "mean_absolute_difference_as_percent_of_the_mean_size": 5.4, "mean_absolute_difference_in_changes_between_members_as_percent_of_their_mean_size": 10.8}, "RPBE against rev-vdW-DF2": {"on_each_member's_sign": {"agree": 1, "disagree": 4, "too_close_to_tell": 1}, "on_each_pair's_order": {"agree": 12, "disagree": 2, "too_close_to_tell": 1}, "mean_difference": 3.69, "mean_absolute_difference_as_percent_of_the_mean_size": 125.8, "mean_absolute_difference_in_changes_between_members_as_percent_of_their_mean_size": 49.9}}}]}